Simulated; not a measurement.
{"pair": "I–Hf", "atomic_numbers": [53, 72], "series": ["Short-range repulsion between I and another atom", "Short-range repulsion between Hf and another atom"], "about": "The energy of two neutral atoms as they're pushed together, over that of the separate atoms in the same method. It sets how an ion scatters and slows in plasma etching, sputtering and implantation. Each value is that of the lowest electronic state found with the nuclei at rest. A real collision can be too fast to stay in that state, and can eject electrons, and in a solid the neighbours change the last few eV.", "method": "All-electron calculations in PySCF, spin-unrestricted, with scalar relativity (spin-free X2C), Gaussian nuclei, density fitting and no spin–orbit coupling. The basis is Dyall's uncontracted all-electron triple-zeta one, to which we added even-tempered diffuse functions, and d and f functions in its gaps. It has no counterpoise correction. Of the functionals, r²SCAN is the main one, and only ωB97M-V has a term for dispersion.", "search": "At each distance r²SCAN searched the spins and the numbers of filled σ, π, δ and φ orbitals, in the like double-zeta basis, with real orbitals and the symmetry C2v. It moved one electron at a time, tried the neighbouring distances' configurations and orbitals, and tried opposite spins on the two atoms. The other methods ranked up to twelve of its configurations within 2 eV of its lowest, in that basis. Its own lowest few and each of theirs were then run in the triple-zeta basis, where each method gives its lowest. They all start from r²SCAN's orbitals, so they can miss a state that it puts higher or lacks, as where Hartree–Fock would part the two spins further, or slide into another of the same symmetry. No solution's stability was tested, so one may be a saddle point, and too high. For each free atom, up to eight within 2 eV were run in every method. A d-block atom was also run from every high-spin filling of its s and d orbitals, and of their hybrids. Under about 100 eV, Hartree–Fock then made a like search of its own for the pair, and gives the lower of its two results. MP2 and CCSD(T) weren't run on that search's states.", "correlated_methods": "CCSD(T) is unrestricted MP2 in the triple-zeta basis, plus the difference between CCSD(T) and MP2 in the double-zeta one, without its highest empty orbitals. For the pair it's the lowest over the configurations that are lowest in r²SCAN, ωB97M-V or MP2. A run with an amplitude over 0.6 has broken down, and isn't counted, for the pair or for an atom. CCSD(T) also needs the same Hartree–Fock determinant in both bases. So under 100 eV it isn't given where a jump in the difference between their MP2 correlation energies suggests otherwise, as at about 0.2% of points. MP2 and CCSD(T) correlate the outer 43 of the 125 electrons, and are given only at distances where a gap still lies between those and the rest. In MP2 tests of four heavy pairs that freeze shallow shells, that raised the repulsion by up to 4% at 20 to 110 eV, and by up to 16% at a few eV.", "formulas": "ZBL, Kr–C and Molière aren't calculations of this pair. They're the general screened Coulomb formulas that simulators of sputtering and implantation use, with the last two on Firsov's screening length, as in SDTrimSP's manual (Mutzke et al., report IPP 2019-02).", "numerical_checks": "A sample of 89 pairs was searched again, about twice as widely. Atoms with open d shells are the hardest to search, and there is one such atom in 39 of those pairs, and two in 14. Of the sample's 1845 distances, the second search was over 0.05 eV lower at 5 (at worst by 0.08 eV, for Mg–La at 2.2 Å, or 4% of its energy of 2.11 eV), and the first at 4 (at worst by 0.12 eV, for Br–Zr at 2 Å, or 7.1% of its energy of -1.67 eV). At 24 test geometries of 12 pairs, a much finer grid, exact integrals on the same density, and dropping fewer nearly dependent functions each moved r²SCAN's repulsion by at most 0.004 eV, and at most 0.7%.", "lab_check": "This sort of pair hasn't been checked against measurements, which we have only for pairs of noble gases. Pairs of noble gases missed our check against 26 curves of 14 pairs, which were fitted to the scattering of fast beams between 1954 and 1974, and mostly come from one review (Leonas, Sov. Phys. Usp. 15, 266 (1973)). At the middles of those curves, from 0.4 to 78 eV, r²SCAN's closest approach is off by a mean 5.4% (the mark was 5%, the signed mean is +3.7% and the worst 13%), CCSD(T)'s by 5.4% and the ZBL formula's by 9.7%. In its changes between pairs, of a mean 0.61 Å, r²SCAN is off by 21% (the mark was a third), with the right sign in 219 of the 222 over 0.1 Å.", "doubts": ["All the methods lack spin–orbit coupling, which is strong in Hf. In rough tests of six pairs with W, Pt, Pb or Bi (smeared r²SCAN without spin, in the double-zeta basis), it raised the repulsion by 8 to 48% at 2 to 5 eV, and moved it by up to 5% near 35 eV, and by at most 0.6% over 200 eV. So the last few eV are probably too low, and the free atom's spin needn't be the real one's.", "Some of these results are doubtful; see the notes after them."], "free_atoms_in_r²SCAN": {"I": {"spin": 1, "highest_filled_level_eV": -7.0}, "Hf": {"spin": 2, "highest_filled_level_eV": -3.78}}, "energies_eV": [{"distance_Å": 0.4, "r²SCAN": 8292.6, "LDA": 8272.7, "PBE0": 8287.5, "ωB97M-V": 8293.0, "Hartree–Fock": 8298.3, "ZBL": 9197.4, "Kr–C": 8032.4, "Molière": 9727.1}, {"distance_Å": 0.45, "r²SCAN": 5710.3, "LDA": 5695.3, "PBE0": 5707.4, "ωB97M-V": 5711.9, "Hartree–Fock": 5716.5, "ZBL": 6478.8, "Kr–C": 5587.6, "Molière": 7030.1}, {"distance_Å": 0.5, "r²SCAN": 4062.4, "LDA": 4049.7, "PBE0": 4060.4, "ωB97M-V": 4064.1, "Hartree–Fock": 4068.2, "ZBL": 4668.8, "Kr–C": 3975.3, "Molière": 5157.5}, {"distance_Å": 0.6, "r²SCAN": 2209.0, "LDA": 2199.5, "PBE0": 2208.1, "ωB97M-V": 2211.3, "Hartree–Fock": 2216.8, "MP2": 2207.6, "CCSD(T)": 2211.3, "ZBL": 2555.9, "Kr–C": 2122.1, "Molière": 2865.9}, {"distance_Å": 0.7, "r²SCAN": 1260.7, "LDA": 1253.2, "PBE0": 1260.7, "ωB97M-V": 1263.4, "Hartree–Fock": 1270.2, "MP2": 1258.6, "CCSD(T)": 1263.2, "ZBL": 1475.2, "Kr–C": 1194.5, "Molière": 1641.1}, {"distance_Å": 0.8, "r²SCAN": 744.5, "LDA": 738.4, "PBE0": 745.0, "ωB97M-V": 747.0, "Hartree–Fock": 753.9, "MP2": 741.9, "CCSD(T)": 746.7, "ZBL": 885.8, "Kr–C": 698.1, "Molière": 959.8}, {"distance_Å": 0.9, "r²SCAN": 460.6, "LDA": 455.4, "PBE0": 461.1, "ωB97M-V": 462.7, "Hartree–Fock": 469.2, "MP2": 458.2, "CCSD(T)": 462.4, "ZBL": 549.0, "Kr–C": 419.2, "Molière": 570.4}, {"distance_Å": 1.0, "r²SCAN": 296.7, "LDA": 292.0, "PBE0": 297.1, "ωB97M-V": 298.5, "Hartree–Fock": 304.6, "MP2": 294.8, "CCSD(T)": 298.2, "ZBL": 349.5, "Kr–C": 256.7, "Molière": 343.2}, {"distance_Å": 1.1, "r²SCAN": 195.8, "LDA": 191.6, "PBE0": 196.1, "ωB97M-V": 197.3, "Hartree–Fock": 203.2, "MP2": 194.2, "CCSD(T)": 197.1, "ZBL": 227.8, "Kr–C": 159.5, "Molière": 208.6}, {"distance_Å": 1.2, "r²SCAN": 130.4, "LDA": 126.8, "PBE0": 130.9, "ωB97M-V": 131.9, "Hartree–Fock": 137.4, "MP2": 129.0, "CCSD(T)": 131.5, "ZBL": 151.7, "Kr–C": 100.2, "Molière": 127.8}, {"distance_Å": 1.3, "r²SCAN": 87.99, "LDA": 84.87, "PBE0": 88.39, "ωB97M-V": 89.32, "Hartree–Fock": 93.98, "MP2": 86.71, "CCSD(T)": 88.95, "ZBL": 102.9, "Kr–C": 63.5, "Molière": 78.89}, {"distance_Å": 1.4, "r²SCAN": 59.62, "LDA": 57.06, "PBE0": 59.99, "ωB97M-V": 60.89, "Hartree–Fock": 64.82, "MP2": 58.71, "CCSD(T)": 60.62, "ZBL": 71.07, "Kr–C": 40.53, "Molière": 48.98}, {"distance_Å": 1.5, "r²SCAN": 40.1, "LDA": 37.93, "PBE0": 40.45, "ωB97M-V": 41.32, "Hartree–Fock": 44.75, "MP2": 39.38, "CCSD(T)": 41.1, "ZBL": 49.85, "Kr–C": 26.02, "Molière": 30.56}, {"distance_Å": 1.6, "r²SCAN": 26.63, "LDA": 24.5, "PBE0": 26.9, "ωB97M-V": 27.48, "Hartree–Fock": 30.77, "MP2": 25.8, "CCSD(T)": 27.29, "ZBL": 35.46, "Kr–C": 16.79, "Molière": 19.16}, {"distance_Å": 1.8, "r²SCAN": 10.19, "LDA": 8.448, "PBE0": 10.29, "ωB97M-V": 10.71, "Hartree–Fock": 13.52, "MP2": 9.52, "CCSD(T)": 10.58, "ZBL": 18.6, "Kr–C": 7.07, "Molière": 7.612}, {"distance_Å": 2.0, "r²SCAN": 2.199, "LDA": 0.838, "PBE0": 2.277, "ωB97M-V": 2.558, "Hartree–Fock": 4.664, "MP2": 1.986, "CCSD(T)": 2.438, "ZBL": 10.13, "Kr–C": 3.016, "Molière": 3.062}, {"distance_Å": 2.2, "r²SCAN": -1.548, "LDA": -2.605, "PBE0": -1.477, "ωB97M-V": -1.297, "Hartree–Fock": 0.238, "MP2": -1.599, "CCSD(T)": -1.433, "ZBL": 5.683, "Kr–C": 1.3, "Molière": 1.244}, {"distance_Å": 2.4, "r²SCAN": -3.142, "LDA": -3.97, "PBE0": -3.074, "ωB97M-V": -2.956, "Hartree–Fock": -1.825, "MP2": -3.125, "CCSD(T)": -3.105, "ZBL": 3.256, "Kr–C": 0.565, "Molière": 0.51}], "closest_approach": {"about": "The turning point of a head-on collision with that energy in the centre-of-mass frame, by interpolating each method's energies.", "values": [{"energy_eV": 1, "distance_Å": {"r²SCAN": 2.049, "LDA": 1.993, "PBE0": 2.052, "ωB97M-V": 2.063, "Hartree–Fock": 2.153, "MP2": 2.042, "CCSD(T)": 2.058, "ZBL": 2.842, "Kr–C": 2.263, "Molière": 2.249}, "formulas'_errors_in_%_of_r²SCAN's_distance": {"ZBL": 38.7, "Kr–C": 10.4, "Molière": 9.8}, "of_the_methods_but_Hartree–Fock": {"spread_in_%_of_r²SCAN's_distance": 3.4, "against_ZBL": "all stop the atoms closer together"}}, {"energy_eV": 3, "distance_Å": {"r²SCAN": 1.971, "LDA": 1.925, "PBE0": 1.974, "ωB97M-V": 1.984, "Hartree–Fock": 2.059, "MP2": 1.962, "CCSD(T)": 1.98, "ZBL": 2.43, "Kr–C": 2.001, "Molière": 2.005}, "formulas'_errors_in_%_of_r²SCAN's_distance": {"ZBL": 23.3, "Kr–C": 1.5, "Molière": 1.7}, "of_the_methods_but_Hartree–Fock": {"spread_in_%_of_r²SCAN's_distance": 3.0, "against_ZBL": "all stop the atoms closer together"}}, {"energy_eV": 10, "distance_Å": {"r²SCAN": 1.803, "LDA": 1.772, "PBE0": 1.805, "ωB97M-V": 1.813, "Hartree–Fock": 1.864, "MP2": 1.791, "CCSD(T)": 1.81, "ZBL": 2.004, "Kr–C": 1.719, "Molière": 1.741}, "formulas'_errors_in_%_of_r²SCAN's_distance": {"ZBL": 11.1, "Kr–C": -4.7, "Molière": -3.5}, "of_the_methods_but_Hartree–Fock": {"spread_in_%_of_r²SCAN's_distance": 2.2, "against_ZBL": "all stop the atoms closer together"}}, {"energy_eV": 30, "distance_Å": {"r²SCAN": 1.572, "LDA": 1.555, "PBE0": 1.574, "ωB97M-V": 1.579, "Hartree–Fock": 1.607, "MP2": 1.565, "CCSD(T)": 1.578, "ZBL": 1.65, "Kr–C": 1.468, "Molière": 1.504}, "formulas'_errors_in_%_of_r²SCAN's_distance": {"ZBL": 5.0, "Kr–C": -6.6, "Molière": -4.3}, "of_the_methods_but_Hartree–Fock": {"spread_in_%_of_r²SCAN's_distance": 1.5, "against_ZBL": "all stop the atoms closer together"}}, {"energy_eV": 100, "distance_Å": {"r²SCAN": 1.267, "LDA": 1.259, "PBE0": 1.268, "ωB97M-V": 1.271, "Hartree–Fock": 1.283, "MP2": 1.264, "CCSD(T)": 1.27, "ZBL": 1.308, "Kr–C": 1.2, "Molière": 1.251}, "formulas'_errors_in_%_of_r²SCAN's_distance": {"ZBL": 3.2, "Kr–C": -5.3, "Molière": -1.3}, "of_the_methods_but_Hartree–Fock": {"spread_in_%_of_r²SCAN's_distance": 0.9, "against_ZBL": "all stop the atoms closer together"}}, {"energy_eV": 300, "distance_Å": {"r²SCAN": 0.997, "LDA": 0.994, "PBE0": 0.998, "ωB97M-V": 0.999, "Hartree–Fock": 1.004, "MP2": 0.996, "CCSD(T)": 0.999, "ZBL": 1.035, "Kr–C": 0.968, "Molière": 1.027}, "formulas'_errors_in_%_of_r²SCAN's_distance": {"ZBL": 3.8, "Kr–C": -3.0, "Molière": 3.0}, "of_the_methods_but_Hartree–Fock": {"spread_in_%_of_r²SCAN's_distance": 0.5, "against_ZBL": "all stop the atoms closer together"}}, {"energy_eV": 1000, "distance_Å": {"r²SCAN": 0.743, "LDA": 0.742, "PBE0": 0.743, "ωB97M-V": 0.744, "Hartree–Fock": 0.745, "MP2": 0.743, "CCSD(T)": 0.744, "ZBL": 0.776, "Kr–C": 0.732, "Molière": 0.792}, "formulas'_errors_in_%_of_r²SCAN's_distance": {"ZBL": 4.4, "Kr–C": -1.4, "Molière": 6.6}, "of_the_methods_but_Hartree–Fock": {"spread_in_%_of_r²SCAN's_distance": 0.2, "against_ZBL": "all stop the atoms closer together"}}, {"energy_eV": 3000, "distance_Å": {"r²SCAN": 0.548, "LDA": 0.548, "PBE0": 0.548, "ωB97M-V": 0.548, "Hartree–Fock": 0.549, "ZBL": 0.572, "Kr–C": 0.544, "Molière": 0.592}, "formulas'_errors_in_%_of_r²SCAN's_distance": {"ZBL": 4.4, "Kr–C": -0.8, "Molière": 8.0}, "of_the_methods_but_Hartree–Fock": {"spread_in_%_of_r²SCAN's_distance": 0.1, "against_ZBL": "all stop the atoms closer together"}}]}, "momentum_transfer_cross_section": {"about": "The classical scattering integral of 1 − cos θ over the impact area, at that energy in the centre-of-mass frame, by our own quadrature. A calculated curve counts only where it's positive, so the pair's attraction is left out. The nuclear stopping is the energy that the moving atom loses to one at rest, integrated over the impact area, and so is that area times half its loss in a head-on collision. It's for the elements' mean masses, and leaves out electronic stopping.", "values": [{"energy_eV": 100, "area_Å²": {"r²SCAN": 5.85, "LDA": 5.77, "PBE0": 5.86, "ωB97M-V": 5.89, "Hartree–Fock": 6.03, "MP2": 5.82, "CCSD(T)": 5.89, "ZBL": 6.16, "Kr–C": 5.1, "Molière": 5.47}, "formulas'_errors_in_%_of_r²SCAN's_area": {"ZBL": 5.3, "Kr–C": -12.8, "Molière": -6.5}, "nuclear_stopping": {"I on Hf": {"energy_in_the_laboratory_eV": 171, "eV_Å²": {"r²SCAN": 486.0, "ZBL": 512.0}}, "Hf on I": {"energy_in_the_laboratory_eV": 241, "eV_Å²": {"r²SCAN": 684.0, "ZBL": 720.0}}}}, {"energy_eV": 300, "area_Å²": {"r²SCAN": 3.71, "LDA": 3.68, "PBE0": 3.71, "ωB97M-V": 3.72, "Hartree–Fock": 3.77, "MP2": 3.69, "CCSD(T)": 3.72, "ZBL": 3.92, "Kr–C": 3.4, "Molière": 3.77}, "formulas'_errors_in_%_of_r²SCAN's_area": {"ZBL": 5.8, "Kr–C": -8.3, "Molière": 1.7}, "nuclear_stopping": {"I on Hf": {"energy_in_the_laboratory_eV": 513, "eV_Å²": {"r²SCAN": 925.0, "ZBL": 978.0}}, "Hf on I": {"energy_in_the_laboratory_eV": 722, "eV_Å²": {"r²SCAN": 1300.0, "ZBL": 1380.0}}}}, {"energy_eV": 1000, "area_Å²": {"r²SCAN": 2.09, "LDA": 2.08, "PBE0": 2.09, "ωB97M-V": 2.09, "Hartree–Fock": 2.1, "MP2": 2.08, "CCSD(T)": 2.09, "ZBL": 2.26, "Kr–C": 2.01, "Molière": 2.33}, "formulas'_errors_in_%_of_r²SCAN's_area": {"ZBL": 8.5, "Kr–C": -3.5, "Molière": 11.4}, "nuclear_stopping": {"I on Hf": {"energy_in_the_laboratory_eV": 1711, "eV_Å²": {"r²SCAN": 1730.0, "ZBL": 1880.0}}, "Hf on I": {"energy_in_the_laboratory_eV": 2406, "eV_Å²": {"r²SCAN": 2440.0, "ZBL": 2650.0}}}}, {"energy_eV": 3000, "area_Å²": {"r²SCAN": 1.17, "LDA": 1.17, "PBE0": 1.17, "ωB97M-V": 1.17, "Hartree–Fock": 1.18, "ZBL": 1.28, "Kr–C": 1.15, "Molière": 1.36}, "formulas'_errors_in_%_of_r²SCAN's_area": {"ZBL": 8.8, "Kr–C": -2.2, "Molière": 15.9}, "nuclear_stopping": {"I on Hf": {"energy_in_the_laboratory_eV": 5133, "eV_Å²": {"r²SCAN": 2930.0, "ZBL": 3180.0}}, "Hf on I": {"energy_in_the_laboratory_eV": 7219, "eV_Å²": {"r²SCAN": 4120.0, "ZBL": 4480.0}}}}]}, "electronic_states": {"about": "In r²SCAN. The screening is the energy as a share of the bare nuclei's repulsion. The spin is the excess of electrons with one spin over those with the other, or 2S. Where S² is well over S(S + 1), the determinant mixes several spin states, and its spin needn't be the true ground state's. Other methods' spins are given where their lowest configuration's differs. A dipole is positive if the second atom's end is. The next configuration's energy is over the lowest's, and is given only where one that was run lies within 1 eV. It has to differ in its numbers of σ, π, δ or φ electrons, or of doubly filled orbitals.", "values": [{"distance_Å": 0.4, "screening": 0.0604, "electrons": "43 σ, 52 π, 24 δ, 6 φ", "S²": 1.76, "highest_filled_level_eV": -4.98, "dipole_D": 0.96, "spin_in_other_methods": {"LDA": 3, "PBE0": 3, "ωB97M-V": 3, "Hartree–Fock": 3}, "next_configuration_eV": 0.83, "starts_tried": 17}, {"distance_Å": 0.45, "screening": 0.0468, "electrons": "43 σ, 52 π, 24 δ, 6 φ", "S²": 1.75, "highest_filled_level_eV": -3.21, "dipole_D": 3.52, "next_configuration_eV": 0.87, "starts_tried": 15}, {"distance_Å": 0.5, "screening": 0.037, "electrons": "44 σ, 52 π, 24 δ, 5 φ", "S²": 0.78, "highest_filled_level_eV": -2.97, "dipole_D": 7.96, "next_configuration_eV": 0.38, "starts_tried": 16}, {"distance_Å": 0.6, "screening": 0.0241, "electrons": "45 σ, 52 π, 24 δ, 4 φ", "S²": 0.75, "highest_filled_level_eV": -4.6, "dipole_D": 1.27, "starts_tried": 7}, {"distance_Å": 0.7, "screening": 0.0161, "electrons": "45 σ, 52 π, 24 δ, 4 φ", "S²": 0.75, "highest_filled_level_eV": -4.19, "dipole_D": 0.02, "starts_tried": 6}, {"distance_Å": 0.8, "screening": 0.0108, "electrons": "45 σ, 52 π, 24 δ, 4 φ", "S²": 0.75, "highest_filled_level_eV": -3.97, "dipole_D": -0.74, "starts_tried": 6}, {"distance_Å": 0.9, "screening": 0.00754, "electrons": "45 σ, 52 π, 24 δ, 4 φ", "S²": 0.75, "highest_filled_level_eV": -3.95, "starts_tried": 8}, {"screening": 0.0054, "electrons": "45 σ, 52 π, 24 δ, 4 φ", "S²": 0.75, "highest_filled_level_eV": -4.08, "dipole_D": -0.92, "starts_tried": 12}, {"distance_Å": 1.1, "screening": 0.00392, "electrons": "45 σ, 52 π, 24 δ, 4 φ", "S²": 0.75, "highest_filled_level_eV": -3.84, "dipole_D": -0.64, "next_configuration_eV": 0.32, "starts_tried": 18}, {"distance_Å": 1.2, "screening": 0.00285, "electrons": "46 σ, 52 π, 23 δ, 4 φ", "S²": 0.78, "highest_filled_level_eV": -4.22, "dipole_D": -1.17, "next_configuration_eV": 0.93, "starts_tried": 16}, {"distance_Å": 1.3, "screening": 0.00208, "electrons": "46 σ, 52 π, 23 δ, 4 φ", "S²": 0.8, "highest_filled_level_eV": -3.46, "dipole_D": -0.79, "spin_in_other_methods": {"Hartree–Fock": 5}, "next_configuration_eV": 0.56, "starts_tried": 17}, {"distance_Å": 1.4, "screening": 0.00152, "electrons": "47 σ, 52 π, 22 δ, 4 φ", "spin": 3, "S²": 3.77, "highest_filled_level_eV": -3.73, "dipole_D": -0.41, "next_configuration_eV": 0.81, "starts_tried": 21}, {"distance_Å": 1.5, "screening": 0.00109, "electrons": "47 σ, 52 π, 22 δ, 4 φ", "spin": 3, "S²": 3.76, "highest_filled_level_eV": -3.71, "dipole_D": 0.63, "next_configuration_eV": 0.77, "starts_tried": 18}, {"distance_Å": 1.6, "screening": 0.000775, "electrons": "47 σ, 52 π, 22 δ, 4 φ", "spin": 3, "S²": 3.76, "highest_filled_level_eV": -3.25, "dipole_D": 1.33, "next_configuration_eV": 0.11, "starts_tried": 21}, {"distance_Å": 1.8, "screening": 0.000334, "electrons": "48 σ, 52 π, 21 δ, 4 φ", "S²": 0.76, "highest_filled_level_eV": -3.34, "dipole_D": 1.04, "next_configuration_eV": 0.4, "starts_tried": 17}, {"distance_Å": 2.0, "screening": 8e-05, "electrons": "48 σ, 52 π, 21 δ, 4 φ", "S²": 0.8, "highest_filled_level_eV": -3.42, "dipole_D": 0.42, "next_configuration_eV": 0.55, "starts_tried": 19}, {"distance_Å": 2.2, "screening": -6.2e-05, "electrons": "48 σ, 52 π, 21 δ, 4 φ", "S²": 0.86, "highest_filled_level_eV": -3.71, "dipole_D": 0.01, "next_configuration_eV": 0.51, "starts_tried": 14}, {"distance_Å": 2.4, "screening": -0.000137, "electrons": "48 σ, 52 π, 21 δ, 4 φ", "S²": 0.94, "highest_filled_level_eV": -4.06, "dipole_D": 0.06, "next_configuration_eV": 0.16, "starts_tried": 19}]}, "convergence_with_the_basis": [{"distance_Å": 0.6, "r²SCAN_eV": {"double_zeta": 2234.5, "triple_zeta": 2209.0, "quadruple_zeta": 2198.3}, "triple_over_quadruple_in_%": 0.5}, {"distance_Å": 1.0, "r²SCAN_eV": {"double_zeta": 303.6, "triple_zeta": 296.7, "quadruple_zeta": 294.4}, "triple_over_quadruple_in_%": 0.8}, {"distance_Å": 1.6, "r²SCAN_eV": {"double_zeta": 26.9, "triple_zeta": 26.63, "quadruple_zeta": 26.27}, "triple_over_quadruple_in_%": 1.3}, {"distance_Å": 2.0, "r²SCAN_eV": {"double_zeta": 2.248, "triple_zeta": 2.199, "quadruple_zeta": 2.144}, "triple_over_quadruple_in_%": 2.6}], "against_VASP": {"about": "How close VASP's PAW files can come. These are other runs than those above: r²SCAN without spin and with Fermi smearing of 0.3 eV, for the pair and its atoms, so that both codes treat spin and occupations alike. The values are free energies. VASP had its PBE-made files, a cubic box of 11 Å and the stated cutoff. Its error is against PySCF with all electrons, and includes those of its frozen cores, its overlapping spheres, its cutoff and its box, and that of PySCF's basis. The box's reached 3.5% in tests with Cs, at 3 eV. VASP's error is given as a percentage only where the all-electron repulsion is over 3 eV. A null is a run that didn't converge or finish, as VASP's may not where its spheres overlap far.", "values": [{"distance_Å": 1.1, "all_electrons_eV": 195.7, "VASP_eV": {"I and Hf at 400 eV": 69.3, "I and Hf_pv at 400 eV": 92.76, "I_sv_GW and Hf_sv_GW at 900 eV": 208.4}, "error_in_%": {"I and Hf at 400 eV": -64.6, "I and Hf_pv at 400 eV": -52.6, "I_sv_GW and Hf_sv_GW at 900 eV": 6.5}}, {"distance_Å": 1.2, "all_electrons_eV": 130.4, "VASP_eV": {"I and Hf at 400 eV": 56.31, "I and Hf_pv at 400 eV": 71.33, "I_sv_GW and Hf_sv_GW at 900 eV": 137.2}, "error_in_%": {"I and Hf at 400 eV": -56.8, "I and Hf_pv at 400 eV": -45.3, "I_sv_GW and Hf_sv_GW at 900 eV": 5.2}}, {"distance_Å": 1.3, "all_electrons_eV": 88.02, "VASP_eV": {"I and Hf at 400 eV": 46.17, "I and Hf_pv at 400 eV": 55.96, "I_sv_GW and Hf_sv_GW at 900 eV": 91.92}, "error_in_%": {"I and Hf at 400 eV": -47.5, "I and Hf_pv at 400 eV": -36.4, "I_sv_GW and Hf_sv_GW at 900 eV": 4.4}}, {"distance_Å": 1.4, "all_electrons_eV": 60.16, "VASP_eV": {"I and Hf at 400 eV": 37.99, "I and Hf_pv at 400 eV": 43.71, "I_sv_GW and Hf_sv_GW at 900 eV": 62.51}, "error_in_%": {"I and Hf at 400 eV": -36.9, "I and Hf_pv at 400 eV": -27.4, "I_sv_GW and Hf_sv_GW at 900 eV": 3.9}}, {"distance_Å": 1.5, "all_electrons_eV": 40.66, "VASP_eV": {"I and Hf at 400 eV": 30.23, "I and Hf_pv at 400 eV": 32.68, "I_sv_GW and Hf_sv_GW at 900 eV": 42.14}, "error_in_%": {"I and Hf at 400 eV": -25.6, "I and Hf_pv at 400 eV": -19.6, "I_sv_GW and Hf_sv_GW at 900 eV": 3.6}}, {"distance_Å": 1.6, "all_electrons_eV": 26.73, "VASP_eV": {"I and Hf at 400 eV": 22.31, "I and Hf_pv at 400 eV": 23.11, "I_sv_GW and Hf_sv_GW at 900 eV": 27.54}, "error_in_%": {"I and Hf at 400 eV": -16.5, "I and Hf_pv at 400 eV": -13.5, "I_sv_GW and Hf_sv_GW at 900 eV": 3.0}}, {"distance_Å": 1.8, "all_electrons_eV": 10.18, "VASP_eV": {"I and Hf at 400 eV": 9.27, "I and Hf_pv at 400 eV": 9.516, "I_sv_GW and Hf_sv_GW at 900 eV": 10.29}, "error_in_%": {"I and Hf at 400 eV": -9.0, "I and Hf_pv at 400 eV": -6.5, "I_sv_GW and Hf_sv_GW at 900 eV": 1.1}}, {"distance_Å": 2.0, "all_electrons_eV": 2.185, "VASP_eV": {"I and Hf at 400 eV": 1.825, "I and Hf_pv at 400 eV": 1.994, "I_sv_GW and Hf_sv_GW at 900 eV": 2.135}}, {"distance_Å": 2.2, "all_electrons_eV": -1.54, "VASP_eV": {"I and Hf at 400 eV": -1.712, "I and Hf_pv at 400 eV": -1.637, "I_sv_GW and Hf_sv_GW at 900 eV": -1.595}}, {"distance_Å": 2.4, "all_electrons_eV": -3.098, "VASP_eV": {"I and Hf at 400 eV": -3.163, "I and Hf_pv at 400 eV": -3.149, "I_sv_GW and Hf_sv_GW at 900 eV": -3.129}}]}, "notes_on_the_results": {"doubts": ["At 2, 2.2, 2.4 Å a coupled-cluster amplitude is over 0.25, so one determinant describes the pair poorly, and MP2 and CCSD(T) are less sure there."]}, "run_times": ["a free atom's levels in PySCF, in r²SCAN and then Hartree–Fock, to choose its frozen core, 2 runs (1 atoms): 10 to 20 s each on 16 vCPUs (AMD EPYC).", "all-electron runs of a free atom in PySCF: a search of its configurations in r²SCAN, and then LDA, PBE0, ωB97M-V, Hartree–Fock, MP2 and CCSD(T), 2 runs (1 atoms): 57 to 361 s each on 16 vCPUs (AMD EPYC).", "all-electron runs of the pair at each distance in PySCF: a search of its configurations in r²SCAN, and then LDA, PBE0, ωB97M-V, Hartree–Fock, MP2 and CCSD(T) (2 atoms): 11,437 s on 32 vCPUs (AMD EPYC).", "a search of the pair's configurations, in all-electron Hartree–Fock in PySCF (2 atoms): 4,643 s on 32 vCPUs (AMD EPYC).", "all-electron runs of a free atom in PySCF, from each high-spin filling of its s and d orbitals: r²SCAN, LDA, PBE0, ωB97M-V, Hartree–Fock, MP2 and CCSD(T) (1 atoms): 365 s on 16 vCPUs (Intel Xeon).", "all-electron r²SCAN single points without spin in PySCF, of the pair and its atoms (2 atoms): 439 s on 16 vCPUs (AMD EPYC)."]}